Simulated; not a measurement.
{"formula": "EuNiIn4", "space_group": "Cmcm", "property": "altermagnetism and spin splitting", "method": {"name": "r²SCAN", "program": "dft", "known_error": "Its classing of a given order agreed with a second analysis for all 137 antiferromagnets in our tests, so it is as sure as the calculated order and structure."}, "notes": ["The remaining notes are on the crystal's structure and ground state.", "r²SCAN puts Eu's filled 4f levels too high, which narrows the gap of a compound of divalent Eu or closes it, and its volume can be 5% too small.", "r²SCAN can choose the wrong magnetic order in a metal."], "structure": {"cell": {"a": 4.48, "b": 16.996, "c": 7.152}, "sites": [["Eu", "4c", 0, 0.3802, 0.25], ["Ni", "4c", 0, 0.7238, 0.25], ["In", "4a", 0, 0, 0], ["In", "4c", 0, 0.5748, 0.25], ["In", "8f", 0, 0.1893, 0.0466]], "relaxed_in": "r²SCAN", "starting_structure": "a calculated one from the Materials Project"}, "values": {"is_altermagnet": false, "largest_spin_moment_within_a_sphere_μB": 6.85}, "ground_state": {"method": "r²SCAN", "program": "dft", "energy_above_hull_meV_per_atom": 0, "magnetic_order": "antiferromagnetic"}, "notes_on_the_results": {"notes": ["In the calculated order, spins are opposed in all of the Eu–Eu pairs at 4.48 Å and in half at 5.42 Å. The real crystal's pattern can be another.", "It isn't an altermagnet, since a translation takes one spin's atoms to the other's, which makes the two spins' bands the same at every k-point. None of the orders that were searched is one."]}}